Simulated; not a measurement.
{"formula": "C14H17NO2S3", "space_group": "P-1", "property": "band gap", "method": {"name": "HSE06, without phonons or spin–orbit coupling, but for the values that name the coupling", "program": "dft", "known_error": ""}, "notes": ["HSE06's band edges were sought on its k-mesh, at points where the ground state's bands lie at or near their edges, and where its own levels pointed to a narrower gap. So a place that symmetry doesn't fix is usually taken from those bands, and is only rough.", "Coordinates of k are in the reciprocal axes of the conventional cell."], "structure": {"cell": {"a": 8.443, "b": 9.553, "c": 9.601, "alpha": 103.86, "beta": 90.07, "gamma": 107.44}, "sites": [["C", "2i", 0.0114, 0.2604, 0.3809], ["C", "2i", 0.029, 0.1258, 0.2955], ["C", "2i", 0.0767, 0.9483, 0.8296], ["C", "2i", 0.1104, 0.6815, 0.6554], ["C", "2i", 0.1601, 0.0639, 0.3366], ["C", "2i", 0.198, 0.8911, 0.8689], ["C", "2i", 0.2113, 0.458, 0.9205], ["C", "2i", 0.2153, 0.7588, 0.7797], ["C", "2i", 0.3243, 0.6026, 0.3407], ["C", "2i", 0.3415, 0.5575, 0.1805], ["C", "2i", 0.3396, 0.6823, 0.1083], ["C", "2i", 0.4735, 0.7412, 0.4065], ["C", "2i", 0.4869, 0.8685, 0.3326], ["C", "2i", 0.4899, 0.8196, 0.1686], ["H", "2i", 0.0659, 0.0539, 0.8956], ["H", "2i", 0.0928, 0.3185, 0.4785], ["H", "2i", 0.127, 0.579, 0.5887], ["H", "2i", 0.1308, 0.9438, 0.2831], ["H", "2i", 0.1728, 0.0786, 0.453], ["H", "2i", 0.2242, 0.7121, 0.1303], ["H", "2i", 0.2069, 0.6285, 0.359], ["H", "2i", 0.2809, 0.1238, 0.3046], ["H", "2i", 0.2814, 0.9516, 0.9646], ["H", "2i", 0.3225, 0.5096, 0.3888], ["H", "2i", 0.4135, 0.2932, 0.6046], ["H", "2i", 0.3816, 0.9124, 0.3579], ["H", "2i", 0.3958, 0.2085, 0.8599], ["H", "2i", 0.4004, 0.0365, 0.6253], ["H", "2i", 0.4592, 0.5326, 0.163], ["H", "2i", 0.4624, 0.7802, 0.5216], ["H", "2i", 0.4887, 0.9137, 0.1242], ["O", "2i", 0.406, 0.5892, 0.6952], ["O", "2i", 0.4811, 0.1727, 0.1157], ["N", "2i", 0.3236, 0.6034, 0.9503], ["S", "2i", 0.1114, 0.3494, 0.7661], ["S", "2i", 0.1793, 0.3933, 0.0754], ["S", "2i", 0.3814, 0.6968, 0.8184]], "relaxed_in": "r²SCAN+rVV10", "starting_structure": "a measured one from the Crystallography Open Database"}, "values": {"band_gap_eV": 3.77, "gap_type": "indirect", "valence_top_at": "zone-boundary point k = (0, 0.5, −0.5)", "conduction_bottom_at": "zone-boundary point k = (0.5, 0, 0)", "least_direct_gap_eV": 3.84, "least_direct_gap_at": "near k = (0.25, −0.42, 0.33)", "band_gap_with_spin_orbit_eV": 3.77}, "ground_state": {"method": "r²SCAN+rVV10", "program": "dft", "energy_above_hull_meV_per_atom": 175, "band_gap_eV": 2.89, "magnetic_order": "none"}, "notes_on_the_results": {"notes": ["Spin–orbit coupling doesn't change the gap in r²SCAN on this structure, and so is taken not to change HSE06's.", "The remaining notes are on the crystal's structure and ground state.", "Its volume ends 6% smaller than in the measured structure from which it began. The calculation leaves out thermal and zero-point expansion."]}, "run_times": {"this_property": ["HSE06 single point with band energies (74 atoms, 12 k-points, bands at 7 k-points): 74 s on 32 vCPUs (Intel Xeon).", "r²SCAN single point, 2 runs (74 atoms): 12 s (18 k-points) and 36 s (64 k-points) on 16 vCPUs (Intel Xeon).", "r²SCAN single point with band energies, 2 runs (74 atoms, 18 k-points): 24 s (bands at 30 k-points) and 41 s (bands at 76 k-points) on 16 vCPUs (Intel Xeon).", "r²SCAN+SOC single point with band energies (74 atoms, 18 k-points, with a search for the band edges over many further k-points): 69 s on 16 vCPUs (Intel Xeon).", "Together these used 88 vCPU-minutes.", "Of these, the runs added for a study of the band edges with spin–orbit coupling (methods run: r²SCAN, r²SCAN+SOC) used 49 vCPU-minutes.", "A calculation may also rest on runs that weren't added for it."]}}